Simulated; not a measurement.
{"formula": "Sc2Pt", "space_group": "Pnma", "property": "Bader charges", "method": {"name": "r²SCAN, with Bader's analysis of the density", "program": "our DFT code", "known_error": "In our tests on over 100 crystals, our DFT code's and VASP's mean charges of an element differed by 0.01 e in the median, and by about 0.3 e at most, in perchlorates, where our DFT code's match a calculation with all the electrons."}, "notes": ["A Bader charge is not an oxidation state: in a salt it's usually smaller, and in an alloy it also counts how the atoms share the space.", "Our own script averages the atoms' charges, and gives any maximum of the density on a bond between two like atoms of a non-metal or metalloid to those atoms.", "Electrons between the atoms, as in an electride, count as an atom's unless the density has a maximum there.", "The values leave out spin–orbit coupling."], "caution": "The crystal's structure or ground state is in some doubt; see the notes after the results.", "values": {"mean_charges_e": {"Sc": 1.5, "Pt": -3.0}, "mean_basin_volumes_Å3": {"Sc": 12.1, "Pt": 36.7}}, "structure": {"cell": {"a": 6.608, "b": 4.494, "c": 8.22}, "sites": [["Sc", "4c", 0.0123, 0.25, 0.1725], ["Sc", "4c", 0.1475, 0.25, 0.5776], ["Pt", "4c", 0.2413, 0.25, 0.9032]], "relaxed_in": "r²SCAN", "starting_structure": "a measured one from the Crystallography Open Database"}, "ground_state": {"method": "r²SCAN", "program": "our DFT code", "energy_above_hull_meV_per_atom": 0, "magnetic_order": "none"}, "notes_on_the_results": {"notes": ["The remaining notes are on the crystal's structure and ground state.", "Learned potentials relaxed some other structures of this formula and put them higher, and DFT didn't calculate them, so one may still be lower."]}, "run_times": {"this_property": ["Our DFT code, r²SCAN single point with Bader charges (12 atoms, 360 k-points): 44 s on 4 vCPUs (AMD EPYC)."]}}